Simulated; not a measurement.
{"formula": "BiCoSeO6", "space_group": "P-31c", "property": "orbital make-up of the electronic states", "method": {"name": "r²SCAN+U (U = 2.3 eV on Co), with Löwdin's projections of the states", "program": "our DFT code", "known_error": "In our tests on eleven compounds of Cr to Ni, VASP's U, which acts on other orbitals than our DFT code's, gave the d states 1 to 9 points more of the valence edge, in one made the lowest empty state another band's, and moved the d states' centre up by up to 0.4 eV and the anion's p down by up to 0.6 in the five where those were compared, while another choice of orbitals often changes a share by 10 to 60% of itself."}, "notes": ["Our DFT code projects the states on free atoms' orbitals, made orthogonal by Löwdin's method, and our own script averages over energy, so counts and shares are approximate.", "A shell's centre is the mean energy of the middle 80% of its filled states, over all its element's atoms, and its marks are the means around their 10% and 90% points. Its count includes its share of the bonds, so a formally empty shell has one too.", "What a shell has below the lowest energy that is counted, as in the 2s bands of N, O and F, is left out, so its count can be short.", "Energies are from the valence-band top, and states are counted down to −12 eV, or −17 for Bi 6s. A shell may have gaps between its marks, so its centre is a mean and needn't be a level. Weight in a distant band can pull a mark far out, and the centre too.", "The U lowers the filled states of the shell that it acts on and raises the empty ones, so these figures depend on its size.", "The shares of the highest filled and the lowest empty state are means over any states that are degenerate with them. Those within 0.3 eV can differ, since a flatter band nearby can outweigh that state.", "The rest of the states lies in shells that aren't named, such as most elements' outer s, or in no orbital, as between the atoms. Most metals' empty p shells aren't projected on, so their neighbours' counts and shares take in part of that weight.", "These states are calculated without spin–orbit coupling, which would split Bi 6p and Se 4p.", "The remaining notes are on the crystal's structure and ground state.", "In a compound of low-spin Fe, Co or Ni without moments, the gap in r²SCAN+U can be too wide as well as too narrow.", "With spin–orbit coupling a gap in r²SCAN+U is usually too narrow, so it needn't be nearer the real one than the gap without."], "values": {"filled_shells": {"Bi 6s": {"electrons_per_atom": 1.8, "centre_eV": -8.18, "lower_mark_eV": -11.0, "upper_mark_eV": -0.8}, "Bi 6p": {"electrons_per_atom": 1.1, "centre_eV": -4.59, "lower_mark_eV": -7.5, "upper_mark_eV": -2.0}, "Co 3d": {"electrons_per_atom": 7.1, "centre_eV": -2.24, "lower_mark_eV": -4.8, "upper_mark_eV": -0.4}, "Se 4p": {"electrons_per_atom": 1.4, "centre_eV": -6.9, "lower_mark_eV": -7.7, "upper_mark_eV": -4.2}, "O 2p": {"electrons_per_atom": 4.9, "centre_eV": -3.36, "lower_mark_eV": -7.0, "upper_mark_eV": -0.9}}, "shares_within_0.3_eV_of_the_valence_band_top_percent": {"O 2p": 58, "Co 3d": 32, "Bi 6s": 7, "the rest": 2}, "shares_within_0.3_eV_of_the_conduction_band_bottom_percent": {"Co 3d": 34, "O 2p": 24, "Bi 6p": 20, "Se 4p": 1, "the rest": 21}, "shares_of_the_highest_filled_state_percent": {"O 2p": 76, "Bi 6s": 19, "Se 4p": 2, "the rest": 3}, "shares_of_the_lowest_empty_state_percent": {"Bi 6p": 26, "Co 3d": 26, "O 2p": 24, "Se 4p": 1, "the rest": 23}}, "structure": {"cell": {"a": 4.902, "c": 10.017}, "sites": [["Bi", "2b", 0, 0, 0], ["Co", "2c", "1/3", "2/3", 0.25], ["Se", "2d", "2/3", "1/3", 0.25], ["O", "12i", 0.0131, 0.3821, 0.6477]], "relaxed_in": "r²SCAN+U (U = 2.3 eV on Co)", "starting_structure": "a guess, made by putting other elements into another crystal's structure, and relaxing or resizing it with learned potentials"}, "ground_state": {"method": "r²SCAN+U", "program": "our DFT code", "energy_above_hull_meV_per_atom": 38, "magnetic_order": "none"}, "run_times": {"this_property": ["Our DFT code, r²SCAN+U single point with density of states (18 atoms, 108 k-points, 1,014-point k-mesh for the density of states): 19 s on 16 vCPUs (AMD EPYC)."]}}